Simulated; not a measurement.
{"formula": "TiMn2C", "space_group": "P4/nmm", "property": "magnetocrystalline anisotropy and orbital moments", "method": {"name": "r²SCAN with spin–orbit coupling, in the projected form, by second variation, summed by tetrahedra", "program": "dft", "known_error": "On 20 ferromagnetic metals in our tests, given their measured structures and orders, it had the measured easy direction for 16 and the anisotropy constant within a factor of two for 10, but another order can reverse its sign. r²SCAN has no unique form for spins that can tilt. On 60 random magnets with small cells, in the DFT code but with smearing, older PAW data and coarser k-meshes, the spin–orbit part in its multicollinear form, which we trust less, differed from the projected form's by a median of 21%, and had the other sign for 6. In the projected form, second variation came within 10% of self-consistent runs for 56 of the 58 of those that had both."}, "notes": ["The anisotropy is for 0 K, and includes the dipolar energy. We haven't tested the orbital moments against measurements.", "The remaining notes are on the crystal's structure and ground state.", "r²SCAN can give a metal moments that are too large, or that the real one lacks, and can choose the wrong order.", "r²SCAN's large moments on Mn made several metals' volumes over 5% too large in our tests."], "structure": {"origin_choice": 2, "cell": {"a": 3.069, "c": 10.261}, "sites": [["Ti", "2c", 0.25, 0.25, 0.099], ["Mn", "2c", 0.25, 0.25, 0.4226], ["Mn", "2c", 0.25, 0.25, 0.7021], ["C", "2c", 0.25, 0.25, 0.8942]], "relaxed_in": "r²SCAN", "starting_structure": "a calculated one from the Alexandria database"}, "values": {"anisotropy_constant_MJ_per_m3": -0.97, "anisotropy_energy_meV_per_magnetic_atom": -0.15, "easy_plane_at_right_angles_to": "c", "direction_is_clear_of_the_k_point_error": true, "orbital_moments_μB": {"spins along c": {"Mn1": 0.005, "Mn2": 0.011}, "spins along a": {"Mn1": 0.007, "Mn2": 0.005}}}, "ground_state": {"method": "r²SCAN", "program": "dft", "energy_above_hull_meV_per_atom": 16, "magnetic_order": "ferrimagnetic", "kind_of_order_is_decided_in_this_method": false}, "notes_on_the_results": {"notes": ["In the calculated order, spins are opposed in all of the Mn1–Mn2 pairs at 2.52 Å and in none of the Mn1–Mn1 pairs at 2.69 Å. An element's sites are numbered as they come in the structure. The real crystal's pattern can be another.", "Spin–orbit coupling is added to the collinear state by second variation. In r²SCAN the spin moments within atomic spheres are Mn1 3.36, Mn2 −2.94 μB.", "The spins lie in the plane at right angles to c. Along c they cost 0.147 meV per magnetic atom more, so K = −0.97 MJ/m³, to within about 0.01 from the k-points and how they are summed.", "In meV per magnetic atom, the energy along a less that along c is made of −0.071 from spin–orbit coupling in second variation with smearing, −0.002 from removing the smearing and −0.074 from the dipolar fields between the atoms (without a sample's shape). Half the change in each element's spin–orbit energy is Ti +0.009, Mn −0.080, C +0.000. That splits what two elements cause together equally between them, and would add up to the first part if second order were exact.", "Orbital moments are means over a site's atoms, projected on orthogonalised (Löwdin) atomic orbitals, in second variation, and positive where parallel to the atom's spin.", "The dipolar part is summed over the spin density of the run without spin–orbit coupling. It leaves out each atom's field on itself, taking an atom to be all the points that lie nearest to it. With touching spheres as the atoms, it would be −0.072 meV per magnetic atom, in place of −0.074.", "In its projected form, r²SCAN sees the spin density only along the direction that is being tested, so a tilt of the spins away from that direction has no exchange field.", "The finest k-mesh has 3,456 points. The directions' energies are summed on it by tetrahedra, which have no smearing but converge more slowly with the k-mesh. The density, the spin and orbital moments and the elements' shares have a Gaussian smearing of 0.1 eV. The PAW data and the cutoff, of 528 eV, are the defaults of the DFT code."]}, "run_times": {"this_property": ["r²SCAN single point (8 atoms, 432 k-points, spin-polarised): 15 s on 4 vCPUs (Intel Xeon).", "NumPy and SciPy, dipolar sum over the spin density: 3 s on 4 vCPUs (Intel Xeon).", "r²SCAN single point with force-theorem magnetic anisotropy, continued from the converged state (8 atoms, 432 k-points, 3,456-point k-mesh for the non-self-consistent bands, spin-polarised): 1.9 min on 4 vCPUs (Intel Xeon).", "Together these used 8.6 vCPU-minutes."]}}